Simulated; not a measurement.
{"formula": "Ac2SeF4", "space_group": "R-3m", "property": "Bader charges", "method": {"name": "r²SCAN, with Bader's analysis of the density", "program": "our DFT code", "known_error": "In our tests on over 100 crystals, our DFT code's and VASP's mean charges of an element differed by 0.01 e in the median, and by about 0.3 e at most, in perchlorates, where our DFT code's match a calculation with all the electrons."}, "notes": ["A Bader charge is not an oxidation state: in a salt it's usually smaller, and in an alloy it also counts how the atoms share the space.", "Our own script averages the atoms' charges, and gives any maximum of the density on a bond between two like atoms of a non-metal or metalloid to those atoms.", "The values leave out spin–orbit coupling.", "The remaining notes are on the crystal's structure and ground state.", "The gap of a halide in r²SCAN is typically 25 to 35% too narrow, by our tests.", "With spin–orbit coupling a gap in r²SCAN is usually too narrow, so it needn't be nearer the real one than the gap without."], "values": {"mean_charges_e": {"Ac": 2.37, "Se": -1.38, "F": -0.84}, "mean_basin_volumes_Å3": {"Ac": 21.3, "Se": 35.0, "F": 13.0}}, "structure": {"cell": {"a": 4.326, "c": 23.972}, "sites": [["Ac", "6c", 0, 0, 0.2432], ["Se", "3a", 0, 0, 0], ["F", "6c", 0, 0, 0.1383], ["F", "6c", 0, 0, 0.4322]], "relaxed_in": "r²SCAN", "starting_structure": "a calculated one from the Alexandria database"}, "ground_state": {"method": "r²SCAN", "program": "our DFT code", "energy_above_hull_meV_per_atom": 0, "magnetic_order": "none"}, "run_times": {"this_property": ["Our DFT code, r²SCAN single point with Bader charges (7 atoms, 338 k-points): 10 s on 4 vCPUs (AMD EPYC)."]}}